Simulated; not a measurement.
{"formula": "ThPaV2O8", "space_group": "I-4", "property": "magnetic ground state among collinear orders", "method": {"name": "r²SCAN+U (U = 1 eV on V)", "program": "dft", "known_error": "On oxides and halides with a U in our tests, it told rightly whether a magnet has a net moment or is an antiferromagnet in 158 of 184, missed measured ordered moments by 0.3 μB on average, and gave an order to 10 of 11 that really have none."}, "notes": ["The moments are spins alone, and a site's is that within a sphere whose radius is about 0.4 of its atom's shortest bond.", "A label such as V1 counts that element's sites, in the structure's order.", "The values with spin–orbit coupling rest on a further run, with no atom moved and the spins started along c. All the others leave it out.", "Few compounds of Pa have been made, so a missing competing phase is likelier than usual.", "In our tests on oxides, the gap in r²SCAN with a U missed measured ones by 0.5 eV on average, and was about as often too wide as too narrow."], "caution": "Some of these results are doubtful; see the notes after them.", "values": {"magnetic_order": "ferromagnetic", "kind_of_order_is_decided_in_this_method": true, "net_moment_μB_per_formula_unit": 3.0, "magnetisation_T": 0.23, "site_moments_μB": {"Pa": 0.1, "V1": 0.76, "V2": 1.45}, "with_spin_orbit": {"sizes_of_spin_moments_μB": {"V": {"from": 0.76, "to": 1.45}}, "net_spin_moment_μB_per_formula_unit": 2.99}, "without_it_on_the_same_k_points": {"sizes_of_spin_moments_μB": {"V": {"from": 0.76, "to": 1.45}}, "net_spin_moment_μB_per_formula_unit": 3.0}, "list_of_orders": [{"order": "parallel spins", "energy_meV_per_magnetic_atom": 0}, {"order": "spins opposed in 1/4 of the V1–V2 pairs at 3.82 Å, half of the V1–V1 pairs at 5.19 Å and half of the V2–V2 pairs at 5.19 Å", "energy_meV_per_magnetic_atom": 4.1}, {"order": "spins opposed in half of the V1–V2 pairs at 3.82 Å, none of the V1–V1 pairs at 5.19 Å and none of the V2–V2 pairs at 5.19 Å", "energy_meV_per_magnetic_atom": 5.2}, {"order": "spins opposed in all of the V1–V2 pairs at 3.82 Å, none of the V1–V1 pairs at 5.19 Å and none of the V2–V2 pairs at 5.19 Å", "energy_meV_per_magnetic_atom": 9.0}]}, "structure": {"cell": {"a": 5.19, "c": 11.202}, "sites": [["Th", "2a", 0, 0, 0], ["Pa", "2c", 0, 0.5, 0.25], ["V", "2b", 0, 0, 0.5], ["V", "2d", 0, 0.5, 0.75], ["O", "8g", 0.1641, 0.2502, 0.417], ["O", "8g", 0.1821, 0.7737, 0.829]], "relaxed_in": "r²SCAN+U (U = 1 eV on V)", "starting_structure": "a calculated one from the Alexandria database"}, "ground_state": {"method": "r²SCAN+U", "program": "dft", "energy_above_hull_meV_per_atom": 72}, "notes_on_the_results": {"notes": ["By their coarse meshes of k-points, the list's energies can be several meV off.", "This is the lowest state found from eight collinear starts. The list's distances and energies, per V, are from rougher runs with fewer k-points, on the structure relaxed from parallel spins. With the full k-points, and relaxed only where that promised a gain, the best other state lies 4.1 meV per V higher. The list leaves out further states, from +5.9 up.", "The electrons with a U may settle in several states, and this is the lowest that a search found in this cell."]}}